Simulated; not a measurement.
{"formula": "TiV12Al3", "space_group": "Pmmm", "property": "orbital make-up of the electronic states", "method": {"name": "r²SCAN, with Löwdin's projections of the states", "program": "our DFT code", "known_error": "In our tests on 61 crystals, our DFT code and VASP agreed within 0.05 eV on a centre and 1 point on a share nine times in ten, but another choice of orbitals often changes a share by 10 to 60% of itself, and typically moves a centre by 0.1 eV, or by 0.3 for an early metal's d and 0.7 for a metal's p."}, "notes": ["Our DFT code projects the states on free atoms' orbitals, made orthogonal by Löwdin's method, and our own script averages over energy, so counts and shares are approximate.", "A shell's centre is the mean energy of the middle 80% of its filled states, over all its element's atoms, and its marks are the means around their 10% and 90% points. Its count includes its share of the bonds, so a formally empty shell has one too.", "Energies are from the Fermi level, and states are counted down to −17 eV. A shell may have gaps between its marks, so its centre is a mean and needn't be a level. Weight in a distant band can pull a mark far out, and the centre too.", "Densities of states are of both spins, and are converged to about 5%, except beside narrow peaks and in dips. Those at the Fermi level are averaged over about 0.1 eV, so beside a steep edge they take in its tail.", "The rest of the states lies in shells that aren't named, such as most elements' outer s, or in no orbital, as between the atoms. Most metals' empty p shells aren't projected on, so their neighbours' counts and shares take in part of that weight.", "The remaining notes are on the crystal's structure and ground state.", "r²SCAN can give a metal moments that are too large, or that the real one lacks, and can choose the wrong order."], "caution": "The crystal's structure or ground state is in some doubt; see the notes after the results.", "structure": {"cell": {"a": 4.815, "b": 4.854, "c": 9.567}, "sites": [["Ti", "1a", 0, 0, 0], ["V", "2k", 0.2449, 0.5, 0], ["V", "2l", 0.246, 0.5, 0.5], ["V", "2s", 0.5, 0, 0.1301], ["V", "2s", 0.5, 0, 0.3797], ["V", "4u", 0, 0.2494, 0.2497], ["Al", "1c", 0, 0, 0.5], ["Al", "2t", 0.5, 0.5, 0.2504]], "relaxed_in": "r²SCAN", "starting_structure": "a calculated one from the Alexandria database"}, "values": {"filled_shells": {"Ti 3d": {"electrons_per_atom": 3.0, "centre_eV": -1.38, "lower_mark_eV": -2.9, "upper_mark_eV": -0.3}, "V 3d": {"electrons_per_atom": 4.0, "centre_eV": -1.41, "lower_mark_eV": -3.1, "upper_mark_eV": -0.3}, "Al 3p": {"electrons_per_atom": 2.7, "centre_eV": -2.64, "lower_mark_eV": -4.6, "upper_mark_eV": -0.9}}, "states_at_the_fermi_level_per_eV_per_atom": 0.95, "mean_states_per_eV_per_atom_in_ranges_from_the_fermi_level": {"−1.5 to 0 eV": 1.38, "−0.3 to 0 eV": 1.26, "0 to 0.3 eV": 1.11, "0 to 1.5 eV": 0.83}, "shares_at_the_fermi_level_percent": {"V 3d": 84, "Ti 3d": 4, "Al 3p": 3, "the rest": 9}, "states_at_the_fermi_level_per_eV_per_atom_of_its_element": {"Ti 3d": 0.66, "V 3d": 1.06, "Al 3p": 0.17}}, "ground_state": {"method": "r²SCAN", "program": "our DFT code", "energy_above_hull_meV_per_atom": 96, "magnetic_order": "antiferromagnetic"}, "notes_on_the_results": {"notes": ["Within 1.5 eV of the Fermi level the density of states, per eV and atom and averaged over about 0.1 eV, is highest (1.65) at −1.40 eV. It stays above half of that from −2.18 to +0.38 eV, which reaches beyond those 1.5 eV. Within 1.5 eV of the Fermi level it is lowest (0.51) at +0.55 eV.", "The remaining notes are on the crystal's structure and ground state.", "In its magnetic order, a distortion strains the crystal by up to 1.0% and shifts atoms by up to 0.05 Å, which is averaged out in the structure that is given."]}, "run_times": {"this_property": ["Our DFT code, r²SCAN single point with density of states (32 atoms, 128 k-points, 896-point k-mesh for the density of states, spin-polarised): 19 min on 16 vCPUs (Intel Xeon)."]}}